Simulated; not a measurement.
{"material": "amorphous SiO₂/largely crystalline HfO₂ with an oxide layer of 75% Pa and 25% Eu", "family": "dipole layers between amorphous silica and largely crystalline hafnia", "design": {"dopant": "Pa", "codopant": "Eu", "share": 25}, "added_cations_1e14_per_cm2": {"Eu": 1.81, "Pa": 5.44}, "method": "Learned potentials made this structure. NEP89 quenched the two films, and PET-MAD relaxed them, and then, with every mass set to 25 u, melted the middle of the stack at 5000 K, held it at 3200 K for 4.5 ps, cooled it to 1400 K in 9 ps and then to 100 K, and relaxed it. r²SCAN in VASP at 420 eV (PAW, Γ point, dipole correction) then relaxed it for up to 12 steps, towards 0.12 eV/Å. Atoms tagged 0 stayed where the potentials put them, and those tagged 2 moved as one body. A threshold shift is the vacuum step of a blank, which is the same stack with a layer of HfO₂, less this stack's. The learned potential is poor for open 4f shells, so it melted Y in place of Eu, and only the DFT relaxation tells the two apart. There Eu is trivalent, with its 4f electrons held in the core, so their levels are left out of the gap. Our DFT code has no PAW file of Eu, Gd or Yb with 4f in the core, so VASP calculated these cells. The undoped ones are our DFT code's.", "check_against_measurements": "This method missed its check: for six elements, differences between mean shifts were 0.32 V off, where 0.25 was allowed and predicting no change gives 0.44. That supports a large change's direction, and not its size. The other quantities are unchecked. No measured shift was compared for Eu. No measured shift was compared for Pa.", "limits": "There is no silicon channel, gate metal or fixed charge, and the layer was put at the interface by hand. The potentials have no explicit long-range electrostatics. PET-MAD's energies favour large dipoles more than r²SCAN's do, so it probably exaggerates differences between layers. The slab's free faces can set its gap. The melt's height is fixed by an assumed volume for each oxide, which the added thickness mostly repeats.", "note": "This is one small glass. Its step scatters from glass to glass by 0.6 to 1.2 V, depending on the layer, so only the mean of many is a prediction. A state's shares are of its weight inside VASP's PAW spheres, and another division would give other shares.", "zero_of_the_shifts": "The blank only adds HfO₂ to HfO₂, which should shift nothing, yet its vacuum step lies 0.26 ± 0.05 V from that of the stack with no layer, for an unknown cause. So the zero of these shifts is unsure by about that much, and those from the blank were mostly more negative than the measured ones.", "threshold_shift_of_all_cells_V": {"mean": -0.34, "standard_error": 0.055, "cells": 128, "mean_from_the_stack_with_no_layer": -0.075}, "r2SCAN": {"vacuum_step_hafnia_less_silica_eV": -1.354, "slab_gap_eV": 2.911, "highest_filled_state_shares": {"O": 0.87, "Si": 0.0, "Hf": 0.01, "Pa": 0.06, "Eu": 0.05}, "lowest_empty_state_shares": {"O": 0.02, "Si": 0.0, "Hf": 0.0, "Pa": 0.97, "Eu": 0.0}, "threshold_shift_V": -0.487, "largest_force_left_eV_per_angstrom": 0.246, "dopants": {"Eu": {"effective_coordination_number": 5.5, "oxygen_bond_angstrom": 2.317, "share_of_its_oxygens_on_Si": 0.38, "share_of_its_oxygens_on_Hf": 0.54}, "Pa": {"effective_coordination_number": 5.23, "oxygen_bond_angstrom": 2.177, "share_of_its_oxygens_on_Si": 0.22, "share_of_its_oxygens_on_Hf": 0.56}}, "Si_O_Si_bridges": 43, "oxygens_on_one_Si": 10, "O_O_bonds": 0}, "structure_from_the_learned_potentials": {"cell_angstrom": [10.5, 10.5, 30.0], "elements": "O Si O Si O O Si Si O Si O Si O O O O Si O O O O Si Si O O O Si O O O O O Si O O O O Si O O O O Si O O Si Si Si O O O Si O O Si O O O O O O Si Si O O O O O Si Si Si Si O Hf O O Hf O O O Hf Hf O O O Hf O Hf O Hf O O Hf O O O O Hf O O O O O Hf Hf O O Hf Hf O O Hf Hf O Hf O O Hf O O O O O O O O Hf O Hf O Hf O O O O O O Hf O O O Hf Hf Hf O O O Pa Pa O Pa O O O Eu Eu Pa O O O O O O O Pa O O O O Pa", "tags": "00111000011111000101011110011001010101110110101111110011011000000000001111222222211212111121222212111111212122222222212111122221112212121111211111111111111111111111111111", "positions_angstrom": [[10.264, 2.8, 5.608], [2.263, 7.018, 7.152], [2.034, 1.662, 16.371], [8.61, 1.337, 13.544], [3.085, 6.678, 15.189], [3.798, 2.827, 8.397], [10.419, 5.594, 7.648], [8.931, 3.667, 6.117], [3.517, 6.931, 6.149], [3.741, 5.236, 14.672], [6.259, 2.893, 10.049], [4.629, 2.627, 9.848], [7.609, 4.783, 12.233], [4.53, 1.047, 10.277], [2.628, 7.058, 8.733], [5.298, 7.05, 7.973], [6.586, 6.3, 8.566], [8.011, 2.101, 14.847], [7.691, 7.498, 8.63], [8.72, 6.679, 10.813], [1.378, 5.684, 6.969], [8.226, 9.053, 14.724], [5.061, 7.95, 11.783], [8.959, 2.511, 10.034], [0.78, 0.376, 11.128], [4.754, 1.205, 6.456], [3.985, 2.627, 6.793], [7.204, 0.518, 10.364], [10.258, 1.687, 13.32], [5.816, 10.239, 8.427], [1.142, 0.468, 6.238], [4.366, 8.59, 13.075], [9.658, 3.0, 8.678], [5.505, 9.112, 10.774], [2.437, 2.69, 6.245], [9.535, 5.679, 18.704], [10.167, 6.987, 8.424], [7.3, 6.028, 11.32], [3.864, 3.603, 10.857], [6.732, 9.316, 15.16], [7.506, 3.908, 5.331], [1.584, 8.281, 10.773], [5.739, 10.47, 10.0], [3.308, 9.922, 7.548], [8.612, 10.194, 13.592], [5.055, 7.336, 6.386], [0.673, 9.54, 10.17], [9.07, 7.563, 9.497], [6.384, 5.696, 10.026], [7.805, 2.0, 12.294], [9.64, 8.975, 10.049], [2.698, 4.238, 11.778], [1.452, 8.335, 6.644], [1.031, 9.946, 8.645], [2.496, 6.953, 10.349], [2.115, 0.51, 13.394], [5.306, 8.948, 6.162], [1.98, 5.48, 10.922], [3.963, 7.072, 10.995], [5.923, 6.235, 5.52], [10.247, 4.506, 8.83], [1.723, 9.815, 7.223], [6.281, 4.722, 6.092], [6.855, 5.044, 7.581], [4.933, 3.802, 6.164], [8.547, 2.899, 7.5], [9.44, 5.187, 6.427], [0.447, 2.175, 8.093], [0.943, 2.064, 6.524], [4.836, 10.209, 7.121], [1.132, 1.343, 12.422], [7.542, 2.063, 10.7], [4.117, 5.05, 21.069], [2.615, 6.597, 17.326], [0.458, 6.358, 24.606], [0.453, 8.8, 24.668], [9.208, 2.412, 24.245], [2.204, 6.408, 22.647], [3.954, 6.357, 24.604], [2.205, 1.16, 22.663], [2.204, 7.654, 24.236], [0.492, 3.969, 19.121], [9.845, 1.64, 16.559], [9.204, 9.132, 22.854], [2.149, 2.674, 18.964], [5.707, 2.412, 24.245], [5.672, 9.136, 19.594], [5.748, 0.79, 20.042], [5.824, 6.076, 19.246], [3.512, 9.211, 19.166], [5.702, 6.412, 22.647], [9.227, 9.311, 16.025], [0.457, 4.995, 23.129], [2.205, 3.878, 22.848], [7.456, 8.8, 24.669], [0.455, 3.557, 24.664], [0.67, 6.743, 16.548], [9.205, 7.656, 24.238], [7.727, 10.481, 20.956], [4.577, 2.455, 19.823], [7.45, 5.074, 21.051], [4.201, 10.076, 15.594], [0.324, 2.52, 20.686], [9.378, 9.244, 20.304], [3.955, 10.247, 23.145], [0.586, 4.031, 17.127], [9.208, 6.408, 22.65], [1.929, 6.703, 20.518], [7.456, 10.248, 23.148], [5.707, 3.883, 22.85], [7.456, 1.115, 24.622], [2.206, 2.41, 24.246], [0.455, 10.247, 23.146], [9.209, 3.878, 22.846], [7.458, 4.994, 23.127], [0.458, 1.113, 24.622], [3.953, 8.798, 24.666], [9.096, 6.186, 20.563], [3.956, 1.112, 24.621], [3.736, 7.774, 20.688], [1.943, 5.445, 18.972], [3.799, 0.078, 20.894], [4.435, 0.399, 18.263], [5.706, 9.136, 22.858], [7.459, 3.557, 24.66], [5.706, 1.164, 22.663], [5.704, 7.654, 24.236], [9.528, 0.466, 19.093], [8.901, 1.797, 20.522], [0.442, 10.385, 21.108], [3.955, 4.994, 23.129], [2.204, 9.133, 22.855], [6.992, 2.436, 20.609], [9.206, 1.159, 22.664], [1.86, 0.011, 18.912], [7.453, 6.36, 24.6], [0.119, 7.664, 20.781], [1.943, 1.254, 20.505], [0.399, 5.136, 20.989], [9.941, 4.432, 14.632], [3.954, 3.555, 24.662], [5.924, 5.583, 17.201], [5.764, 7.393, 20.654], [5.706, 4.105, 20.263], [1.517, 9.298, 16.071], [7.71, 4.726, 16.427], [6.169, 3.809, 18.252], [0.776, 3.098, 15.344], [0.239, 10.364, 17.334], [5.36, 5.318, 15.08], [9.248, 6.989, 16.916], [7.157, 7.299, 17.205], [9.022, 3.062, 18.859], [3.972, 5.042, 17.424], [5.855, 9.465, 17.039], [7.847, 5.247, 14.255], [7.692, 2.534, 17.078], [6.967, 0.892, 18.186], [1.977, 7.908, 18.823], [9.689, 8.543, 18.436], [6.388, 7.096, 12.185], [2.904, 3.976, 15.342], [3.394, 4.945, 13.072], [5.399, 2.301, 16.323], [2.93, 9.212, 14.477], [1.711, 2.917, 12.153], [4.177, 7.971, 17.549], [8.515, 7.412, 14.554], [7.86, 7.795, 20.582], [3.806, 2.57, 17.457]]}, "structure_after_r2SCAN": {"cell_angstrom": [10.5, 10.5, 30.0], "elements": "O Si O Si O O Si Si O Si O Si O O O O Si O O O O Si Si O O O Si O O O O O Si O O O O Si O O O O Si O O Si Si Si O O O Si O O Si O O O O O O Si Si O O O O O Si Si Si Si O Hf O O Hf O O O Hf Hf O O O Hf O Hf O Hf O O Hf O O O O Hf O O O O O Hf Hf O O Hf Hf O O Hf Hf O Hf O O Hf O O O O O O O O Hf O Hf O Hf O O O O O O Hf O O O Hf Hf Hf O O O Pa Pa O Pa O O O Eu Eu Pa O O O O O O O Pa O O O O Pa", "tags": "00111000011111000101011110011001010101110110101111110011011000000000001111222222211212111121222212111111212122222222212111122221112212121111211111111111111111111111111111", "positions_angstrom": [[10.264, 2.8, 5.608], [2.263, 7.018, 7.152], [1.76, 1.878, 16.386], [8.523, 1.57, 13.475], [2.877, 6.84, 15.122], [3.798, 2.827, 8.397], [10.419, 5.594, 7.648], [8.931, 3.667, 6.117], [3.517, 6.931, 6.149], [3.552, 5.389, 14.66], [6.237, 2.923, 9.964], [4.61, 2.644, 9.846], [7.633, 4.793, 12.202], [4.532, 1.065, 10.301], [2.628, 7.058, 8.733], [5.298, 7.05, 7.973], [6.586, 6.3, 8.566], [7.948, 2.354, 14.77], [7.691, 7.498, 8.63], [8.697, 6.72, 10.809], [1.378, 5.684, 6.969], [8.273, 9.344, 14.646], [5.034, 7.971, 11.826], [8.95, 2.518, 10.028], [0.709, 0.442, 11.093], [4.754, 1.205, 6.456], [3.985, 2.627, 6.793], [7.198, 0.546, 10.347], [10.171, 1.93, 13.222], [5.816, 10.239, 8.427], [1.142, 0.468, 6.238], [4.323, 8.565, 13.142], [9.658, 3.0, 8.678], [5.519, 9.143, 10.846], [2.437, 2.69, 6.245], [9.318, 5.992, 18.611], [10.167, 6.987, 8.424], [7.296, 6.03, 11.292], [3.869, 3.645, 10.862], [6.894, 9.82, 15.254], [7.506, 3.908, 5.331], [1.556, 8.32, 10.76], [5.735, 10.475, 10.008], [3.308, 9.922, 7.548], [8.615, 10.424, 13.463], [5.055, 7.336, 6.386], [0.639, 9.579, 10.163], [9.071, 7.584, 9.484], [6.359, 5.71, 10.024], [7.66, 2.132, 12.236], [9.613, 9.006, 10.024], [2.672, 4.285, 11.74], [1.452, 8.335, 6.644], [1.031, 9.946, 8.645], [2.479, 6.996, 10.344], [1.939, 0.546, 13.372], [5.306, 8.948, 6.162], [1.951, 5.525, 10.898], [3.944, 7.119, 10.998], [5.923, 6.235, 5.52], [10.247, 4.506, 8.83], [1.723, 9.815, 7.223], [6.281, 4.722, 6.092], [6.855, 5.044, 7.581], [4.933, 3.802, 6.164], [8.547, 2.899, 7.5], [9.44, 5.187, 6.427], [0.447, 2.175, 8.093], [0.943, 2.064, 6.524], [4.836, 10.209, 7.121], [1.039, 1.441, 12.371], [7.499, 2.104, 10.641], [3.86, 5.333, 20.958], [2.424, 6.897, 17.267], [0.223, 6.696, 24.478], [0.218, 9.138, 24.539], [8.973, 2.75, 24.116], [1.969, 6.745, 22.519], [3.718, 6.695, 24.476], [1.97, 1.498, 22.535], [1.969, 7.991, 24.108], [0.279, 4.279, 19.057], [9.67, 1.882, 16.511], [8.969, 9.47, 22.726], [1.926, 2.984, 18.924], [5.472, 2.75, 24.117], [5.452, 9.495, 19.532], [5.549, 1.146, 19.973], [5.574, 6.421, 19.194], [3.317, 9.532, 19.078], [5.466, 6.749, 22.518], [9.46, 9.484, 15.794], [0.222, 5.332, 23.001], [1.97, 4.216, 22.72], [7.221, 9.138, 24.541], [0.22, 3.894, 24.535], [0.518, 7.013, 16.508], [8.97, 7.994, 24.109], [7.505, 10.813, 20.836], [4.401, 2.806, 19.646], [7.229, 5.44, 20.942], [4.238, 10.304, 15.43], [0.084, 2.846, 20.601], [9.161, 9.567, 20.161], [3.72, 10.584, 23.017], [0.409, 4.299, 17.059], [8.973, 6.746, 22.522], [1.715, 7.041, 20.415], [7.221, 10.586, 23.019], [5.472, 4.22, 22.722], [7.221, 1.452, 24.494], [1.971, 2.748, 24.117], [0.22, 10.584, 23.018], [8.974, 4.216, 22.718], [7.224, 5.332, 22.998], [0.224, 1.451, 24.494], [3.718, 9.136, 24.537], [8.878, 6.521, 20.464], [3.721, 1.45, 24.492], [3.535, 8.105, 20.597], [1.722, 5.769, 18.887], [3.566, 0.431, 20.785], [4.198, 0.733, 18.15], [5.471, 9.474, 22.73], [7.224, 3.895, 24.532], [5.471, 1.502, 22.535], [5.469, 7.992, 24.108], [9.374, 0.773, 18.988], [8.682, 2.103, 20.386], [0.197, 10.718, 21.006], [3.72, 5.332, 23.0], [1.969, 9.47, 22.726], [6.785, 2.784, 20.553], [8.971, 1.497, 22.536], [1.664, 0.302, 18.865], [7.218, 6.697, 24.472], [-0.105, 7.999, 20.632], [1.691, 1.568, 20.429], [0.172, 5.48, 20.876], [9.709, 4.738, 14.652], [3.72, 3.893, 24.533], [5.723, 5.883, 17.198], [5.565, 7.759, 20.576], [5.498, 4.446, 20.196], [1.676, 9.498, 16.177], [7.504, 4.993, 16.384], [6.065, 4.175, 18.233], [0.498, 3.366, 15.29], [0.173, 10.674, 17.241], [5.166, 5.556, 15.038], [9.089, 7.246, 16.826], [6.988, 7.555, 17.115], [8.826, 3.38, 18.76], [3.78, 5.324, 17.375], [5.767, 9.77, 17.038], [7.488, 5.564, 14.185], [7.477, 2.856, 17.001], [6.773, 1.256, 18.212], [1.81, 8.234, 18.741], [9.469, 8.882, 18.272], [6.347, 7.05, 12.225], [2.714, 4.14, 15.354], [3.29, 5.015, 13.067], [5.282, 2.625, 16.332], [2.874, 9.341, 14.498], [1.694, 2.966, 12.084], [4.014, 8.239, 17.459], [8.349, 7.691, 14.48], [7.653, 8.13, 20.438], [3.57, 2.827, 17.409]]}, "run_times": ["melt and quench of 2 cells with the learned potential PET-MAD, 64 runs (170 atoms): 2,748 to 5,863 s each on 4 vCPUs (AMD EPYC, Intel Xeon).", "r²SCAN relaxation in VASP, 128 runs (170 atoms): 1,240 to 6,112 s each on 16 vCPUs (AMD EPYC, Intel Xeon).", "HSE06 single point in VASP, 4 runs (170 atoms): 1,778 to 3,280 s each on 16 vCPUs (AMD EPYC)."]}